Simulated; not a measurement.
{"formula": "AgFeSe2", "space_group": "I-42d", "property": "relaxed structure and ground state", "method": {"name": "PBE", "program": "dft", "in_general": "The crystal is relaxed with density functional theory in a plane-wave PAW code, using PBE, a GGA functional, with spin. DFT starts from a learned potential's guess (PET-MAD or PET-OMat) where that lies near the starting structure, and from the starting structure too where the guess goes far. A few collinear magnetic orders are tried wherever a moment survives, and the relaxation keeps the starting symmetry unless such an order lowers it. All this is at 0 K, for perfectly ordered crystals, without zero-point energy, spin–orbit coupling, a Hubbard U or long-range dispersion forces."}, "structure": {"cell": {"a": 5.912, "c": 11.039}, "sites": [["Ag", "4a", 0, 0, 0], ["Fe", "4b", 0, 0, 0.5], ["Se", "8d", 0.2923, 0.25, 0.125]], "relaxed_in": "PBE", "starting_structure": "a calculated one from the Alexandria database", "before_relaxation": {"space_group": "I-42d", "cell": {"a": 5.92, "c": 11.084}, "sites": [["Ag", "4a", 0, 0, 0], ["Fe", "4b", 0, 0, 0.5], ["Se", "8d", 0.2869, 0.25, 0.125]]}}, "values": {"volume_Å3_per_atom": 24.12, "density_g_per_cm3": 5.54, "formation_energy_eV_per_atom": -0.179, "band_gap_eV": 0.1, "least_direct_gap_eV": 0.44, "magnetic_order": "antiferromagnetic", "net_spin_moment_μB_per_formula_unit": 0.0, "largest_atomic_spin_moment_μB": 3.09}, "notes_on_the_results": {"notes": ["Relaxed AgFeSe₂: space group I-42d, 8 atoms in the primitive cell, 24.12 Å³ per atom, 5.54 g/cm³", "Neighbours: Ag has 4 Se at 2.66 Å [AgSe₄ tetrahedron, angles 106 to 117°]. Fe has 4 Se at 2.37 Å [FeSe₄ tetrahedron]. Se has 2 Fe at 2.37 Å (117° apart) and 2 Ag at 2.66 Å.", "Formation energy: −0.179 eV per atom, from fcc Ag (space group Fm-3m), ferromagnetic bcc Fe (space group Im-3m) and trigonal Se (space group P3_121).", "Magnetism: antiferromagnetic, with no net moment. Spins are opposed in all of the Fe–Fe pairs at 4.04 Å. The spins form alternating (001) layers, 2.8 Å apart. The moments within atomic spheres, whose radii are about 0.4 of each atom's shortest bond and so grow with it, are Fe ±3.09 μB.", "This is the lowest state found from 11 collinear starts. On the structure relaxed from parallel spins, rougher runs with fewer k-points give the states these energies in meV per Fe, by the share of Fe–Fe pairs that are opposed: this order (all at 4.05 Å and none at 5.92 Å), −421; 3/4 at 4.05 Å and half at 5.92 Å, −348; half at 4.05 Å and all at 5.92 Å, −239; half at 4.05 Å and none at 5.92 Å, −234; parallel, 0. With each relaxed and with the full k-points, this state lies 427 meV per Fe below parallel spins. The list leaves out further states, from −124 up.", "Band gap (PBE): 0.10 eV, indirect, from the zone-boundary point k = (0.5, 0.5, 0) to the zone-boundary point k = (0, 0, 1). The least direct gap is 0.44 eV, at the zone-boundary point k = (0, 0, 1). Here k is in the reciprocal axes of the conventional cell."]}, "run_times": {"this_calculation": ["The learned potential PET-OMat, first guess at the structure, which DFT may not use (8 atoms): 9 s on 4 vCPUs (AMD EPYC).", "PBE single point, 13 runs: from 9 s (8 atoms, 200 k-points, light settings) to 48 s (16 atoms, 100 k-points, spin-polarised, light settings) on 4 vCPUs (AMD EPYC), summing to 3.9 min.", "PBE single point, 3 runs (16 atoms, 108 k-points, spin-polarised, light settings): 21 to 33 s each on 16 vCPUs, summing to 83 s.", "PBE relaxation, 2 runs (8 atoms, spin-polarised, 5 steps): 19 s (5×5×5 k-mesh) and 42 s (200 k-points) on 4 vCPUs (AMD EPYC).", "PBE single point with band energies (8 atoms, 200 k-points, bands at 98 k-points, spin-polarised): 16 s on 16 vCPUs (Intel Xeon).", "PBE single point with band energies (8 atoms, 200 k-points, bands at 18 k-points, spin-polarised): 18 s on 4 vCPUs (AMD EPYC).", "Together these used 48 vCPU-minutes."]}}